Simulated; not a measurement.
{"formula": "Sb2S6O21", "space_group": "P-1", "property": "Mössbauer parameters", "of": {"nucleus": "121Sb"}, "method": {"name": "r²SCAN+rVV10", "program": "dft", "known_error": "In our tests its isomer shifts missed 16 measured ones by 0.5 mm/s on average, and its quadrupole couplings missed 83 measured ones of various elements, three of them Sb's, by 10% in the median."}, "notes": ["The parameters are for atoms at rest. Velocities are for the γ ray of 37.13 keV. The coupling is eQVzz, for the ground level's tabulated quadrupole moment Q of −543 mb (Stone, IAEA, INDC(NDS)-0833, 2021). A site's number counts its element's sites in the structure's order.", "The isomer shift is against InSb, from the density at the nucleus by a straight line that is fitted to the measured shifts of 16 sites. In our tests that line put InSb itself at +0.47 mm/s, and not at zero. How well it ranks similar crystals hasn't been tested.", "Spin–orbit coupling is left out, which can move the gradients at and beside Sb. In our tests it moved some heavy elements' by next to nothing, and Bi's in Bi₂Se₃ by over half.", "The remaining notes are on the crystal's structure and ground state.", "The gap in r²SCAN+rVV10 is typically 20 to 30% too narrow, by our tests.", "With spin–orbit coupling a gap in r²SCAN+rVV10 is usually too narrow, so it needn't be nearer the real one than the gap without."], "caution": "The crystal's structure or ground state is in some doubt; see the notes after the results.", "values": {"sites": {"Sb1": {"isomer_shift_mm_per_s": -10.06, "quadrupole_coupling_mm_per_s": 9.78, "Vzz_1e21_V_per_m2": -22.3, "asymmetry": 0.16, "Vzz_axis": "at 26° to its shortest bond (to O)"}, "Sb2": {"isomer_shift_mm_per_s": -10.2, "quadrupole_coupling_mm_per_s": 9.21, "Vzz_1e21_V_per_m2": -21.0, "asymmetry": 0.38, "Vzz_axis": "at 33° to its shortest bond (to O)"}}, "mean_isomer_shift_mm_per_s": -10.13}, "structure": {"cell": {"a": 6.625, "b": 9.602, "c": 12.172, "alpha": 87.78, "beta": 83.79, "gamma": 83.77}, "sites": [["Sb", "2i", 0.211, 0.4079, 0.2856], ["Sb", "2i", 0.2356, 0.0819, 0.7436], ["S", "2i", 0.0878, 0.3231, 0.9243], ["S", "2i", 0.1097, 0.7005, 0.4563], ["S", "2i", 0.2863, 0.0247, 0.2078], ["S", "2i", 0.3464, 0.4357, 0.7556], ["S", "2i", 0.4301, 0.8091, 0.9096], ["S", "2i", 0.4722, 0.7721, 0.5469], ["O", "2i", 0.0026, 0.2937, 0.4357], ["O", "2i", 0.0548, 0.3405, 0.0404], ["O", "2i", 0.0667, 0.6255, 0.1454], ["O", "2i", 0.0818, 0.8239, 0.3876], ["O", "2i", 0.0891, 0.5694, 0.4009], ["O", "2i", 0.1129, 0.9655, 0.176], ["O", "2i", 0.1753, 0.1752, 0.8983], ["O", "2i", 0.2331, 0.5619, 0.7216], ["O", "2i", 0.2485, 0.1334, 0.2879], ["O", "2i", 0.272, 0.8993, 0.8556], ["O", "2i", 0.287, 0.4109, 0.8865], ["O", "2i", 0.299, 0.311, 0.7024], ["O", "2i", 0.3269, 0.8427, 0.6272], ["O", "2i", 0.3511, 0.6753, 0.4738], ["O", "2i", 0.3797, 0.7828, 0.0238], ["O", "2i", 0.3799, 0.092, 0.0929], ["O", "2i", 0.4093, 0.1442, 0.5287], ["O", "2i", 0.4009, 0.3499, 0.4057], ["O", "2i", 0.4305, 0.562, 0.2495], ["O", "2i", 0.448, 0.9139, 0.2375], ["O", "2i", 0.4889, 0.311, 0.1562]], "relaxed_in": "r²SCAN+rVV10", "starting_structure": "a measured one from the Crystallography Open Database"}, "ground_state": {"method": "r²SCAN+rVV10", "program": "dft", "energy_above_hull_meV_per_atom": 0, "magnetic_order": "none"}, "notes_on_the_results": {"notes": ["By Löwdin's projections, Sb1's valence shell holds 1.85 s and 1.46 p electrons, of which the p orbital along the axis of Vzz holds 0.58 electrons, and the two across it 0.44 each on average; Sb2's valence shell holds 1.86 s and 1.47 p electrons, of which the p orbital along the axis of Vzz holds 0.58 electrons, and the two across it 0.45 each on average. These counts move charge from anions to cations, so they compare only between sites with like neighbours, and to about 0.03 electron. In our tests an imbalance of under 0.2 electron followed the gradient poorly. In a few test crystals an s electron was worth about −19 mm/s of shift, and a p electron +1.", "The remaining notes are on the crystal's structure and ground state.", "The ground state's band edges weren't searched for again with spin–orbit coupling, so its gap with that may be too wide."]}, "run_times": {"this_property": ["r²SCAN+rVV10 single point with electric field gradients (58 atoms, 60 k-points): 45 s on 16 vCPUs (AMD EPYC).", "r²SCAN+rVV10 single point (58 atoms, 60 k-points): 66 s on 16 vCPUs (AMD EPYC).", "Together these used 30 vCPU-minutes."]}}